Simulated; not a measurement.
{"formula": "C16H20CaO12P2", "space_group": "P-1", "property": "relaxed structure and formation energy", "method": {"name": "r²SCAN+rVV10", "program": "dft", "known_error": "On molecular and organic crystals with hydrogen in our tests, none with a Hubbard U, it put 14 formation energies 0.1 eV per atom below their measured enthalpies, and made volumes 5% too small, on average. Its competing phases and elements may have used any of our builds. Put on one zero, their energies agreed within 0.13 meV per atom in nine of ten, but about one magnetic run in fifty ended in another state."}, "notes": ["The hull is built from a list of measured and predicted phases of these elements, in the same method. Most of those were relaxed by a learned potential and then loosely by DFT, which in a few left the potential's cell as it was.", "The formation energy leaves out zero-point energy, which matters with so much hydrogen.", "An organic compound can lie far above the hull and still keep, since its bonds change only over high barriers.", "The groups are judged by their atoms' distances, and leave out bonds to metals.", "A label such as H1 counts that element's sites, in the structure's order.", "Our list of phases has no other structure of this formula, so none was compared.", "The gap in r²SCAN+rVV10 is typically 20 to 30% too narrow, by our tests."], "values": {"formation_energy_eV_per_atom": -0.805, "energy_above_hull_meV_per_atom": 120, "cohesive_energy_eV_per_atom": 4.99, "band_gap_eV": 3.47, "gap_is_direct": true, "least_direct_gap_eV": 3.47, "density_g_per_cm3": 1.73, "volume_Å3_per_atom": 9.52, "magnetic_order": "none", "covalent_groups_of_non_metals_per_formula_unit": {"C8H8O5P": 2, "H2O": 2}, "dimensions_of_bonding": 1, "is_polar": false, "nearest_neighbours_Å": {"H–O": 0.97, "H–C": 1.08, "C–O": 1.23, "C–C": 1.39, "P–O": 1.51, "Ca–O": 2.31}, "neighbours": {"Ca": "6 O (2 at 2.31, 2 at 2.32 and 2 at 2.37 Å) [CaO₆ octahedron, angles 86 to 94°]", "H1, H2, H4, H5, H9 and H10": "1 C at 1.08 to 1.09 Å", "H3 and H7": "1 O at 1.01 to 1.02 Å, facing 1 O at 1.57 to 1.64 Å (O–H···O 169 to 176°)", "H6 and H8": "1 O at 0.97 to 0.98 Å, facing 1 O at 1.78 to 1.80 Å (O–H···O 169 to 172°)", "C1, C3, C6 and C7": "1 H at 1.08 to 1.09 Å and 2 C at 1.39 to 1.40 Å (C–C–C 120 to 121°)", "C2": "2 H at 1.09 Å (108° apart), 1 C at 1.50 Å and 1 P at 1.80 Å (C–C–P 113°)", "C4": "2 O at 1.23 and 1.31 Å (123° apart) and 1 C at 1.48 Å", "C5 and C8": "3 C at 1.39 to 1.50 Å", "P": "3 O (1 at 1.51, 1 at 1.52 and 1 at 1.60 Å) and 1 C at 1.80 Å", "O1": "1 C at 1.23 Å", "O2 and O4": "1 P at 1.51 to 1.52 Å and 1 Ca at 2.31 to 2.32 Å", "O3": "1 H at 1.02 Å and 1 C at 1.31 Å", "O5": "2 H at 0.97 and 0.98 Å (106° apart) and 1 Ca at 2.37 Å", "O6": "1 H at 1.01 Å and 1 P at 1.60 Å"}, "lowest_mixture_of_other_formulas": [{"formula": "CaH4P2O8", "space_group": "P-1", "share_of_atoms": 0.294, "formation_energy_eV_per_atom": -2.12, "structure_is_from": "the Materials Project"}, {"formula": "C", "share_of_atoms": 0.275}, {"formula": "H2O", "space_group": "R-3", "share_of_atoms": 0.235, "formation_energy_eV_per_atom": -1.067, "structure_is_from": "the Materials Project"}, {"formula": "CH4", "space_group": "I-43m", "share_of_atoms": 0.196, "formation_energy_eV_per_atom": -0.258, "structure_is_from": "the Materials Project"}], "energy_above_that_mixture_meV_per_atom": 120}, "structure": {"cell": {"a": 5.152, "b": 5.74, "c": 16.487, "alpha": 92.56, "beta": 92.31, "gamma": 93.52}, "sites": [["Ca", "1a", 0, 0, 0], ["H", "2i", -0.0399, 0.4024, 0.8047], ["H", "2i", -0.0272, 0.8202, 0.7617], ["H", "2i", 0.0684, 0.3294, 0.5222], ["H", "2i", 0.1002, 0.0762, 0.6509], ["H", "2i", 0.2331, 0.2357, 0.7906], ["H", "2i", 0.3395, 0.8112, 0.1148], ["H", "2i", 0.3009, 0.4465, 0.0546], ["H", "2i", 0.4698, 0.0609, 0.1069], ["H", "2i", 0.4477, 0.6481, 0.3074], ["H", "2i", 0.4585, 0.975, 0.5635], ["C", "2i", 0.13, 0.7755, 0.723], ["C", "2i", 0.1719, 0.4132, 0.8012], ["C", "2i", 0.2026, 0.9199, 0.6613], ["C", "2i", 0.2662, 0.4153, 0.4307], ["C", "2i", 0.2554, 0.5699, 0.7353], ["C", "2i", 0.4022, 0.8622, 0.6114], ["C", "2i", 0.4544, 0.5121, 0.6853], ["C", "2i", 0.4726, 0.3432, 0.3769], ["P", "2i", 0.2981, 0.5153, 0.9004], ["O", "2i", 0.1552, 0.5976, 0.4218], ["O", "2i", 0.2031, 0.3469, 0.963], ["O", "2i", 0.2147, 0.2719, 0.4886], ["O", "2i", 0.2471, 0.7678, 0.9189], ["O", "2i", 0.3009, 0.9746, 0.1112], ["O", "2i", 0.3946, 0.5039, 0.1071]], "relaxed_in": "r²SCAN+rVV10", "before_relaxation": {"source": "a measured one from the Crystallography Open Database", "space_group": "P-1", "cell": {"a": 5.315, "b": 5.768, "c": 16.702, "alpha": 92.08, "beta": 90.42, "gamma": 93.12}, "sites": [["Ca", "1a", 0, 0, 0], ["H", "2i", 0.0011, 0.408, 0.8071], ["H", "2i", 0.0101, 0.8153, 0.7576], ["H", "2i", 0.09, 0.32, 0.5131], ["H", "2i", 0.1284, 0.05, 0.6544], ["H", "2i", 0.24, 0.2645, 0.7941], ["H", "2i", 0.321, 0.8398, 0.1158], ["H", "2i", 0.33, 0.462, 0.0653], ["H", "2i", 0.419, 0.059, 0.1049], ["H", "2i", 0.4542, 0.617, 0.3026], ["H", "2i", 0.455, 0.9524, 0.5713], ["C", "2i", 0.1422, 0.775, 0.7246], ["C", "2i", 0.1838, 0.4192, 0.8057], ["C", "2i", 0.2124, 0.9155, 0.6627], ["C", "2i", 0.2648, 0.4143, 0.4294], ["C", "2i", 0.2657, 0.574, 0.7384], ["C", "2i", 0.4072, 0.8572, 0.613], ["C", "2i", 0.4608, 0.5166, 0.6885], ["C", "2i", 0.468, 0.3445, 0.3746], ["P", "2i", 0.3002, 0.5163, 0.9024], ["O", "2i", 0.1571, 0.5992, 0.4173], ["O", "2i", 0.209, 0.3454, 0.9637], ["O", "2i", 0.2128, 0.2838, 0.487], ["O", "2i", 0.2473, 0.7655, 0.9207], ["O", "2i", 0.29, 0.9751, 0.1077], ["O", "2i", 0.4028, 0.5013, 0.1071]]}}, "measured": ["Measured at 295 K: a = 5.315 Å, b = 5.768 Å, c = 16.702 Å, α = 92.08°, β = 90.42° and γ = 93.12° (RSC Advances, 2013; COD 7239302). The relaxed volume is 4.9% smaller. In the measured cell, the relaxed fractional coordinates put every atom but H within 0.11 Å of its measured place, and every H within 0.28 Å. A measured place of H is often rough, above all where it was found with X-rays, which hardly see H and put it too near the atom that it is bonded to."], "notes_on_the_results": {"notes": ["DFT reaches this structure both by itself and after a learned potential has taken the relaxation's first steps. No distortion of lower symmetry was looked for, except any that an order of spins or orbitals brings, so the crystal may be unstable against one.", "Through its 6 O, Ca shares corners with 4 P. Through its 3 O, P shares corners with 2 Ca. That count leaves out C.", "The strongest bonds, judged by their lengths, form chains, and the shortest contact between those is H–O at 1.57 Å. Between atoms other than H it is O–O at 2.58 Å.", "The formation energy is relative to fcc Ca, H₂ molecules, graphite, black P (measured enthalpies usually start from red P or else from white P, which lies higher) and O₂ molecules.", "No moments survive from a start with parallel spins.", "The band gap is direct, at the zone-boundary point k = (−0.5, 0.5, 0.5). The conduction bands are as low at the zone-boundary point k = (0.5, −0.5, 0), to within 0.01 eV. Here k is in the reciprocal axes of the conventional cell."]}, "run_times": {"relaxation_and_ground_state": ["The learned potential PET-MAD, first guess at the structure, which DFT may not use (51 atoms): 19 s on 4 vCPUs (Intel Xeon).", "r²SCAN+rVV10 single point, 2 runs (51 atoms, 18 k-points, spin-polarised): 12 to 14 s each on 16 vCPUs (AMD EPYC).", "r²SCAN+rVV10 relaxation, 3 runs (51 atoms): from 20 s (12 k-points, 10 steps) to 28 s (98 k-points, 2 steps) on 16 vCPUs (AMD EPYC), summing to 73 s.", "r²SCAN+rVV10 single point with band energies, 3 runs (51 atoms, 18 k-points): from 13 s (bands at 30 k-points) to 23 s (bands at 80 k-points) on 16 vCPUs (AMD EPYC), summing to 54 s.", "Together these used 42 vCPU-minutes."]}}